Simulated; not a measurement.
{"formula": "La3SnO6", "space_group": "R-3", "property": "Bader charges", "method": {"name": "r²SCAN, with Bader's analysis of the density", "program": "our DFT code", "known_error": "In our tests on over 100 crystals, our DFT code's and VASP's mean charges of an element differed by 0.01 e in the median, and by about 0.3 e at most, in perchlorates, where our DFT code's match a calculation with all the electrons."}, "notes": ["Sites are numbered by element in the order of the structure's list, and are given only where an element's atoms differ by 0.05 e or more.", "A Bader charge is not an oxidation state: in a salt it's usually smaller, and in an alloy it also counts how the atoms share the space.", "Our own script averages the atoms' charges, and gives any maximum of the density on a bond between two like atoms of a non-metal or metalloid to those atoms.", "The values leave out spin–orbit coupling.", "The remaining notes are on the crystal's structure and ground state.", "The gap in r²SCAN is typically 20 to 30% too narrow, by our tests."], "structure": {"cell": {"a": 10.299, "c": 11.44}, "sites": [["La", "18f", 0.0394, 0.2662, 0.203], ["Sn", "3a", 0, 0, 0], ["Sn", "3b", 0, 0, 0.5], ["O", "18f", 0.0274, 0.1756, 0.8899], ["O", "18f", 0.0363, 0.2359, 0.4068]], "relaxed_in": "r²SCAN", "starting_structure": "a calculated one from the Alexandria database"}, "values": {"mean_charges_e": {"La": 2.12, "Sn": 1.93, "O": -1.38}, "charges_of_unlike_sites_e": {"Sn1": 2.48, "Sn2": 1.37}, "mean_basin_volumes_Å3": {"La": 20.1, "Sn": 16.2, "O": 16.4}}, "ground_state": {"method": "r²SCAN", "program": "our DFT code", "energy_above_hull_meV_per_atom": 104, "magnetic_order": "none"}, "run_times": {"this_property": ["Our DFT code, r²SCAN single point with Bader charges (20 atoms, 128 k-points): 11 s on 16 vCPUs (AMD EPYC)."]}}